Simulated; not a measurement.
{"reaction": "[Ru(H₂O)₆]³⁺ + H₂PO₄⁻ ⇌ [Ru(H₂PO₄)(H₂O)₅]²⁺ + H₂O", "what": "Binding of H₂PO₄⁻, to give Ru(III) with 1 × phosphate, at a net charge of +2", "ligand": {"name": "phosphate", "as_a_neutral_molecule": "H₃PO₄", "SMILES_without_its_movable_protons,_and_with_its_donors_numbered": "[O-:1]P([O-:2])([O-:3])=[O:4]"}, "about": "An equilibrium in water at 25 °C and infinite dilution, of the sort that decides what wet etches, cleans and polishes dissolve and keep in solution. A complex here has one central atom, and is given in its lowest form found, with whatever number of bound waters that has. Ions and ligands are crossed to fill series, so many of these species would really precipitate, polymerise or react further, or form too slowly to be seen, and none of that is considered.", "series": ["Binding of H₂PO₄⁻, to give M(III) with 1 × phosphate, at a net charge of +2", "Binding of L, with a charge of −1, to give Ru(III) with 1 × L, at a net charge of +2", "Binding of H₂PO₄⁻, to give Ru(III) with n × phosphate, at a net charge of +3 − n"], "method": {"solvent": "There are two models of the water, both inside a continuum. The fuller one gives each solute 12 explicit outer waters, beyond any that are bound to its centre. The other has no outer waters. The continuum has no hydrogen bonds, and hydrates small or highly charged ions too weakly, so without outer waters a reaction that neutralises charge is often too favourable by many powers of ten.", "structures": "The learned potential OrbMol-v2, with a cheap continuum and corrections from DFT, searched the number of bound waters, the donors, the protons' places, the shape and the conformation. The lowest forms were then relaxed in B3LYP-D4 by PySCF, in C-PCM water with SMD's radii, with def2-SVP on H to F, def2-TZVP on heavier atoms (less the main groups' f functions), and diffuse functions on N, chalcogens and halogens. They were ranked by their free energy in ωB97M-V, the main method, less 8 kJ/mol for each bound water, which is our estimate of its gain from outer waters. The lowest was given outer waters, as were any close second and any likely form with one or two more bound waters, which may last only among outer ones. The lowest of those was then taken, by that method and the potential's vibrations, or by DFT's own where those were in doubt. It's used in every method. The model with no outer waters uses the form from which that cluster was begun, which needn't be its own lowest. Except under its clusters, a species is described below as it is with no outer waters.", "outer_waters": "The learned potential searched about 250 arrangements of the outer waters on that form, and B3LYP-D4 relaxed the whole of the likeliest cluster in which the solute keeps its protons and ligands. Its vibrations are from one-sided differences of DFT's forces, less the potential's estimate of their anharmonic error. A solute X has the chemical potential of X(H₂O)₁₂, less that of (H₂O)₁₂ at a twelfth of the liquid's concentration. One minimum so stands for the liquid's many arrangements. Bound waters may come off as it relaxes, which leaves more than 12 outer ones, and those further ones are subtracted at water's own chemical potential. The solute's conformation isn't searched again among the waters, so it may keep an inner hydrogen bond that they would really open. A free ligand, or an ion with only water's ligands, usually has the mean of two or three independent searches. Any CCSD(T) value with outer waters is ωB97M-V's, plus what CCSD(T) changes in the reaction without them, in which each proton is for this counted as H₃O⁺ less H₂O. There is none if a species has another form among the waters.", "free_energies": "All methods share the terms for nuclear motion: a rigid rotor with B3LYP-D4's unscaled harmonic vibrations, from differences of its forces, with Grimme's free-rotor entropy for modes under about 100 cm⁻¹. Small imaginary wavenumbers, which waters' nearly free turns often give, count as real. The terms include the spin's multiplicity and the symmetry number, which for a complex and its clusters is that of its donors on the nearest ideal polyhedron, halved if it's chiral and its ligand isn't. A linear complex has the whole molecule's, if that is larger. Other forms, conformers and orbital degeneracy aren't counted. Solutes are at 1 mol/L, and water is the pure liquid.", "energies": "Final energies are single points by PySCF, in the def2-TZVPD basis with density fitting, in SMD's continuum of water at 25 °C, with SMD18's radii for Br and I and at least 2 Å for each metal. Elements past Kr have def2's scalar-relativistic core potentials, and there is no other relativity, no spin–orbit coupling and no counterpoise correction. The second continuum is C-PCM, with 1.2 times the van der Waals radii (1.32 Å for H, and at least 2.4 Å for metals) and no surface tensions. The values in a vacuum are on the same structures. There most ions with two or more negative charges don't bind their last electrons, which only the basis holds in. Open shells are unrestricted. Several fillings of the centre's open shell were tried where its levels lie close.", "water": "With outer waters, a water molecule's chemical potential is the step from (H₂O)₁₂ to (H₂O)₁₃, by the means of about 16 searches of each. Without them, it's that of one molecule in the continuum, at 55.34 mol/L.", "properties": "Charges, spins and Wiberg's bond orders are of ωB97M-V's orbitals in SMD, in intrinsic atomic orbitals that are built on the free atoms' Hartree–Fock orbitals. The frontier levels are that calculation's too, where the lowest empty one is often a diffuse state, and the dipole is about the centre of mass.", "tests": "Of 464 species that were searched again with twice the starts, 13 came out over 14 kJ/mol lower with outer waters, which is 2.5 powers of ten in a constant, and 13 as much higher. The largest fall was 25 kJ/mol. Of 925 searches of outer waters on ions that had several, 1 ended over 25 kJ/mol above their middle one, or the lower of two. Such a stray is left out, but wouldn't be noticed in a complex with a ligand, which nearly always has only one. In 189 reactions with no outer waters, ωB97M-V/def2-QZVPPD was 2.9 kJ/mol from the main method on average (4.2% of their free energies' mean size). In 189 reactions with no outer waters, ωB97M-V by Psi4 was 0.9 kJ/mol from the main method on average (1.3% of their free energies' mean size).", "runs": "The runs below include those on rival forms, whose warnings needn't apply to the forms that are used."}, "results": [{"model": "with 12 outer waters", "equation": "[Ru(H₂O)₆]³⁺ + H₂PO₄⁻ ⇌ [Ru(H₂PO₄)(H₂O)₅]²⁺ + H₂O", "known_error": "Against 553 binding constants that were measured, or follow from measured constants, ωB97M-V's values with 12 outer waters were 2.5 powers of ten off on average (50% of their mean size), with a mean error of +1.8. The other methods' average misses were: PBE0-D3(BJ) 3.3, r²SCAN-D4 2.9, CCSD(T) 2.5 (on 131). Between like-charged cases that differ only in the ion or the ligand, the 2741 changes were off by 67% of their measured mean size, and 92% of the 1754 of a power of ten or more had the right sign. Within one oxidation state, the 2708 changes were off by 67% of their measured mean size, and 92% of the 1736 of a power of ten or more had the right sign. The check of ωB97M-V, whose marks were 2 powers of ten, 50% and 85%, was missed. For the 270 with a ligand that we class, like this one, as binding by one donor, the mean error was +0.3, with a standard deviation of 1.9. For the 51 with this case's charges, the mean error was +0.3, with a standard deviation of 2.1. For the 30 with this ligand, the mean error was −0.5, with a standard deviation of 2.0. Too few have this ion to give an error for those.", "scatter": "Independent searches of one solute's outer waters scatter by about 6 kJ/mol, which here is a standard deviation of about 1.3 in the value.", "log₁₀ K of binding": {"ωB97M-V": 3.1, "PBE0-D3(BJ)": 3.5, "r²SCAN-D4": 2.4}, "agreement": "The 3 methods agree in sign, and span 1.1, or 35% of ωB97M-V's value. They share the structures and the model of the water, whose errors aren't in that spread."}, {"model": "with no outer waters", "equation": "[Ru(H₂O)₆]³⁺ + H₂PO₄⁻ ⇌ [Ru(H₂PO₄)(H₂O)₅]²⁺ + H₂O", "known_error": "Against 553 binding constants that were measured, or follow from measured constants, ωB97M-V's values with no outer waters were 9.3 powers of ten off on average (185% of their mean size), with a mean error of +9.3. The other methods' average misses were: PBE0-D3(BJ) 10.0, r²SCAN-D4 10.1, LC-ωPBE-D3(BJ) 10.4, CCSD(T) 9.1 (on 188). Between like-charged cases that differ only in the ion or the ligand, the 2741 changes were off by 121% of their measured mean size, and 93% of the 1754 of a power of ten or more had the right sign. Within one oxidation state, the 2708 changes were off by 120% of their measured mean size, and 93% of the 1736 of a power of ten or more had the right sign. The check of ωB97M-V, whose marks were 2 powers of ten, 50% and 85%, was missed. For the 270 with a ligand that we class, like this one, as binding by one donor, the mean error was +6.9, with a standard deviation of 5.1. For the 51 with this case's charges, the mean error was +10.5, with a standard deviation of 5.4. For the 30 with this ligand, the mean error was +6.5, with a standard deviation of 3.8. Too few have this ion to give an error for those.", "log₁₀ K of binding": {"ωB97M-V": 11.6, "PBE0-D3(BJ)": 12.3, "r²SCAN-D4": 12.7, "LC-ωPBE-D3(BJ)": 11.4}, "agreement": "The 4 methods agree in sign, and span 1.3, or 11% of ωB97M-V's value. They share the structures and the model of the water, whose errors aren't in that spread.", "in_another_continuum": {"ωB97M-V in C-PCM": 20.7}}], "free_energy's_parts_kJ_per_mol": {"ωB97M-V energy in a vacuum": -1389.3, "ωB97M-V SMD solvation": 1309.2, "B3LYP-D4 nuclear motion, with spin and symmetry": 14.0, "total with no outer waters": -66.1, "ωB97M-V change to the model with outer waters": 48.6, "total with 12 outer waters": -17.4}, "species": [{"species": "[Ru(H₂O)₆]³⁺", "spin": "doublet", "spins_tried": ["doublet"], "ωB97M-V_⟨S²⟩": 0.752, "coordination_number": 6, "shape": "octahedral", "bonds_to_the_centre": [{"donor": "H₂O", "B3LYP-D4_lengths_Å": [2.025, 2.026, 2.033, 2.034, 2.084, 2.084], "ωB97M-V_bond_orders": [0.41, 0.41, 0.41, 0.41, 0.35, 0.35]}], "ωB97M-V_charges_e": {"Ru": 1.47, "H₂O, on average": 0.26}, "ωB97M-V_spin_on_the_centre": 0.92, "most_positive_proton": {"on": "O", "ωB97M-V_charge_e": 0.459, "B3LYP-D4_bond_length_Å": 0.975}, "ωB97M-V_levels_eV": {"highest filled": -10.667, "lowest empty": -1.834}, "ωB97M-V_dipole_D": 0.03, "ωB97M-V_SMD_solvation_energy_kJ_per_mol": -1990.6, "B3LYP-D4_zero_point_energy_kJ_per_mol": 409.2, "symmetry_number": 24, "searched": {"relaxations by the learned potential": 396, "constitutions ranked by DFT": 6, "forms that DFT began to relax": 10}, "its_clusters_with_outer_waters": [{"hydrogen_bonds_given_to_the_outer_waters": 12, "hydrogen_bonds_taken_from_them": 2, "ωB97M-V_charge_on_them_e": 0.99, "B3LYP-D4_bonds_to_the_centre_Å": {"H₂O": [2.018, 2.02, 2.039, 2.05, 2.105, 2.11]}, "ωB97M-V_chemical_potential_less_that_with_no_outer_waters_kJ_per_mol": -108.7}, {"hydrogen_bonds_given_to_the_outer_waters": 12, "hydrogen_bonds_taken_from_them": 2, "ωB97M-V_charge_on_them_e": 0.98, "B3LYP-D4_bonds_to_the_centre_Å": {"H₂O": [2.026, 2.027, 2.041, 2.057, 2.096, 2.103]}, "ωB97M-V_chemical_potential_less_that_with_no_outer_waters_kJ_per_mol": -104.3}, {"hydrogen_bonds_given_to_the_outer_waters": 12, "hydrogen_bonds_taken_from_them": 2, "ωB97M-V_charge_on_them_e": 1.02, "B3LYP-D4_bonds_to_the_centre_Å": {"H₂O": [2.021, 2.027, 2.031, 2.058, 2.094, 2.121]}, "ωB97M-V_chemical_potential_less_that_with_no_outer_waters_kJ_per_mol": -104.6}]}, {"species": "H₂PO₄⁻", "spin": "singlet", "the_ligands'_movable_protons_are_on": {"phosphoryl O": 2}, "most_positive_proton": {"on": "O", "ωB97M-V_charge_e": 0.425, "B3LYP-D4_bond_length_Å": 0.972}, "ωB97M-V_most_negative_donor's_charge_e": -1.15, "ωB97M-V_levels_eV": {"highest filled": -10.237, "lowest empty": 0.925}, "ωB97M-V_dipole_D": 7.3, "ωB97M-V_SMD_solvation_energy_kJ_per_mol": -314.3, "B3LYP-D4_zero_point_energy_kJ_per_mol": 95.9, "symmetry_number": 1, "searched": {"relaxations by the learned potential": 176, "constitutions ranked by DFT": 1, "forms that DFT began to relax": 2}, "its_clusters_with_outer_waters": [{"hydrogen_bonds_given_to_the_outer_waters": 2, "hydrogen_bonds_taken_from_them": 7, "ωB97M-V_charge_on_them_e": -0.21, "ωB97M-V_chemical_potential_less_that_with_no_outer_waters_kJ_per_mol": -25.5}, {"hydrogen_bonds_given_to_the_outer_waters": 2, "hydrogen_bonds_taken_from_them": 8, "ωB97M-V_charge_on_them_e": -0.24, "ωB97M-V_chemical_potential_less_that_with_no_outer_waters_kJ_per_mol": -30.9}, {"hydrogen_bonds_given_to_the_outer_waters": 2, "hydrogen_bonds_taken_from_them": 6, "ωB97M-V_charge_on_them_e": -0.21, "ωB97M-V_chemical_potential_less_that_with_no_outer_waters_kJ_per_mol": -27.9}]}, {"species": "[Ru(H₂PO₄)(H₂O)₅]²⁺", "spin": "doublet", "spins_tried": ["doublet"], "ωB97M-V_⟨S²⟩": 0.753, "coordination_number": 6, "shape": "octahedral", "opposite_each_other": ["H₂O and H₂O", "H₂O and H₂O", "H₂O and phosphoryl O of H₂PO₄"], "bonds_to_the_centre": [{"donor": "phosphoryl O of H₂PO₄", "B3LYP-D4_lengths_Å": [2.002], "ωB97M-V_bond_orders": [0.5]}, {"donor": "H₂O", "B3LYP-D4_lengths_Å": [2.039, 2.053, 2.059, 2.083, 2.088], "ωB97M-V_bond_orders": [0.4, 0.39, 0.36, 0.37, 0.34]}], "ωB97M-V_charges_e": {"Ru": 1.43, "H₂PO₄": -0.52, "H₂O, on average": 0.22}, "ωB97M-V_spin_on_the_centre": 0.92, "the_ligands'_movable_protons_are_on": {"phosphoryl O": 2}, "most_positive_proton": {"on": "O", "ωB97M-V_charge_e": 0.455, "B3LYP-D4_bond_length_Å": 0.974}, "ωB97M-V_levels_eV": {"highest filled": -10.202, "lowest empty": -1.52}, "ωB97M-V_dipole_D": 14.94, "ωB97M-V_SMD_solvation_energy_kJ_per_mol": -964.9, "B3LYP-D4_zero_point_energy_kJ_per_mol": 442.1, "symmetry_number": 4, "searched": {"relaxations by the learned potential": 880, "constitutions ranked by DFT": 39, "forms that DFT began to relax": 11}, "B3LYP-D4_harmonic_wavenumbers_cm⁻¹": "60 80 84 124 134 148 159 170 173 174 196 203 214 226 236 255 268 316 330 387 397 409 421 428 442 445 453 476 499 502 534 580 613 659 773 795 804 821 846 871 895 967 1012 1022 1037 1175 1599 1601 1601 1603 1618 3163 3549 3696 3702 3704 3730 3732 3736 3748 3774 3776 3778", "B3LYP-D4_atoms_Å": "Ru 0.000 0.000 0.000; O 1.081 -1.664 -0.267; P 1.608 -2.545 0.883; O 2.325 -1.812 1.963; O 2.442 -3.726 0.245; O 0.288 -3.280 1.391; O 1.509 1.109 -0.807; O 0.805 0.364 1.887; O -0.739 -0.257 -1.936; O -1.505 -1.118 0.837; O -1.203 1.661 0.186; H 3.369 -3.514 0.032; H 0.377 -3.792 2.215; H 1.272 1.754 -1.498; H 2.118 1.550 -0.188; H 1.460 -0.356 2.119; H 0.140 0.371 2.597; H -0.412 -1.070 -2.363; H -1.710 -0.294 -2.001; H -2.231 -1.353 0.230; H -1.186 -1.959 1.236; H -1.023 2.264 0.929; H -1.335 2.210 -0.608", "its_clusters_with_outer_waters": [{"hydrogen_bonds_given_to_the_outer_waters": 11, "hydrogen_bonds_taken_from_them": 4, "ωB97M-V_charge_on_them_e": 0.84, "B3LYP-D4_bonds_to_the_centre_Å": {"phosphoryl O of H₂PO₄": [2.05], "H₂O": [2.029, 2.037, 2.041, 2.091, 2.093]}, "ωB97M-V_chemical_potential_less_that_with_no_outer_waters_kJ_per_mol": -94.4}], "the_first_cluster's_B3LYP-D4_atoms_Å": "Ru 0.000 0.000 0.000; O 0.987 -1.778 0.257; P 1.727 -2.342 1.481; O 2.233 -1.299 2.436; O 2.930 -3.214 0.980; O 0.689 -3.321 2.173; O 1.694 0.820 -0.790; O 0.570 0.667 1.898; O -0.503 -0.585 -1.946; O -1.677 -0.915 0.683; O -0.934 1.793 -0.246; H 2.736 -3.863 0.217; H 1.049 -3.831 2.986; H 1.520 1.339 -1.634; H 2.185 1.414 -0.153; H 1.214 0.009 2.285; H -0.184 0.763 2.545; H -0.348 -1.548 -2.093; H -1.452 -0.405 -2.189; H -2.571 -0.554 0.424; H -1.710 -1.250 1.621; H -1.649 2.007 0.418; H -1.236 2.058 -1.160; O 3.022 -2.250 4.890; H 2.641 -1.703 5.594; H 2.755 -1.813 4.046; O -3.971 0.234 0.029; H -3.791 1.023 0.594; H -4.801 -0.154 0.346; O -1.580 -1.936 3.138; H -0.793 -2.490 2.939; H -2.293 -2.553 3.363; O -2.833 2.154 1.578; H -2.457 1.718 2.381; H -3.115 3.041 1.849; O -1.513 0.778 3.556; H -1.625 -0.197 3.621; H -1.378 1.102 4.460; O -1.604 2.399 -2.739; H -2.090 3.219 -2.917; H -2.239 1.655 -2.871; O -3.021 0.107 -2.533; H -3.503 0.148 -1.672; H -3.576 -0.400 -3.143; O 1.648 -4.506 4.252; H 0.964 -4.722 4.904; H 2.150 -3.739 4.634; O 0.194 -3.278 -1.827; H 0.437 -2.872 -0.960; H -0.602 -3.804 -1.651; O 1.156 2.191 -2.978; H 0.174 2.259 -3.016; H 1.411 1.712 -3.782; O 2.746 2.300 1.149; H 1.969 2.048 1.686; H 2.668 3.258 1.019; O 2.459 -4.786 -1.036; H 1.656 -4.405 -1.460; H 2.208 -5.686 -0.775"}], "run_times": ["a search by a learned potential (OrbMol-v2, with a cheap continuum), with single points by B3LYP-D4 in C-PCM water in PySCF, 4 runs (3 to 19 atoms): 18 to 195 s each on 8 vCPUs (AMD EPYC).", "relaxation of the likeliest forms by B3LYP-D4 in C-PCM water, in PySCF, 2 runs (19 atoms): 747 to 863 s each on 8 vCPUs (AMD EPYC).", "a search by a learned potential (OrbMol-v2, with a cheap continuum), with single points and forces by B3LYP-D4 in C-PCM water in PySCF (19 atoms): 160 s on 8 vCPUs (Intel Xeon).", "relaxation of the likeliest forms by B3LYP-D4 in C-PCM water, in PySCF, 2 runs (3 to 7 atoms): 17 to 50 s each on 4 vCPUs (AMD EPYC).", "vibrations by B3LYP-D4 in C-PCM water, in PySCF, 2 runs (3 to 7 atoms): 5 to 67 s each on 4 vCPUs (AMD EPYC).", "def2-TZVPD single points in PySCF, in four functionals in SMD water, and in ωB97M-V also in C-PCM and a vacuum, 11 runs (3 to 23 atoms): 11 to 1,594 s each on 4 vCPUs (AMD EPYC, Intel Xeon).", "vibrations by B3LYP-D4 in C-PCM water, in PySCF, 2 runs (19 to 23 atoms): 388 to 959 s each on 16 vCPUs (AMD EPYC).", "a search of outer waters by a learned potential (OrbMol-v2, with a cheap continuum), 7 runs (43 to 59 atoms): 651 to 1,366 s each on 32 vCPUs (AMD EPYC).", "relaxation with outer waters by B3LYP-D4 in C-PCM water, in PySCF, 6 runs (43 to 55 atoms): 320 to 1,447 s each on 16 vCPUs (AMD EPYC, Intel Xeon).", "vibrations with outer waters by B3LYP-D4 in C-PCM water, in PySCF, 17 runs (43 to 59 atoms): 1,238 to 2,583 s each on 32 vCPUs (AMD EPYC, Intel Xeon).", "def2-TZVPD single points in PySCF, in three functionals in SMD water, 6 runs (43 to 55 atoms): 411 to 2,246 s each on 16 vCPUs (AMD EPYC).", "a search by a learned potential (OrbMol-v2, with a cheap continuum), with single points by B3LYP-D4 in C-PCM water in PySCF, 2 runs (23 atoms): 303 to 336 s each on 16 vCPUs (AMD EPYC).", "relaxation of the likeliest forms by B3LYP-D4 in C-PCM water, in PySCF, 2 runs (23 atoms): 1,064 to 1,785 s each on 16 vCPUs (AMD EPYC).", "a search by a learned potential (OrbMol-v2, with a cheap continuum), with single points and forces by B3LYP-D4 in C-PCM water in PySCF, 2 runs (26 atoms): 618 to 778 s each on 16 vCPUs (AMD EPYC).", "relaxation with outer waters by B3LYP-D4 in C-PCM water, in PySCF (59 atoms): 1,599 s on 32 vCPUs (AMD EPYC).", "def2-TZVPD single points in PySCF, in three functionals in SMD water (59 atoms): 1,487 s on 32 vCPUs (AMD EPYC)."]}